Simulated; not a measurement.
{"formula": "Ba2ZnSi2O7", "space_group": "C2/c", "property": "point defect", "of": {"defect": "interstitial H"}, "method": {"name": "r²SCAN supercell at one k-point, searched from several starting structures in PBEsol, relaxed in VASP, given its energies by single points in our DFT code, corrected for its size, and set against HSE06's band edges", "program": "VASP 6.6.1 for the supercells' structures, with our DFT code for their energies, our DFT code for the band edges and the permittivity, and pydefect 0.10.1 for the correction", "known_error": "Hydrogen's levels were 0.07 eV from measured ones on average in eight semiconductors, though in wide gaps it came out deep where a shallow state is also seen; formation energies were 0.5 eV off for Schottky and Frenkel pairs, nearly all in halides, and a like calculation of neutral oxygen vacancies was 0.8 eV off. All those tests but the oxygen vacancies' had VASP's energies for the supercells, and not our DFT code's. The cells weren't relaxed again in our DFT code, which would usually change the energies only slightly."}, "notes": ["Charges from +1 to −1 were calculated, in a supercell of 72 atoms whose images lie 9.6 Å apart. There, at one mean-value k-point, away from Γ, VASP relaxed eleven defect structures with PBEsol, and then, with r²SCAN, the best at each charge that the defect held. A relaxation stops, often at its first step in the second functional, once it is predicted to gain under 4 meV more in the first or 8 meV in the second, and that gain is counted. One that runs out of steps may have up to 50 meV left. The size correction (after Kumagai and Oba) uses a static permittivity of 7.6 to 9.8 by axis.", "Only its likeliest places were calculated, so a lower one may have been missed. Only the nearest neighbours are listed, so longer bonds may be left out. HSE06 often makes so wide a gap too narrow, by a few tenths of an eV or, in the widest, by over 2 eV, so levels may lie further from one edge or both than is given, and one just inside the true gap may be missed. The edges' error also passes into the formation energies of charged states, and of those with a shallow or localised carrier.", "The remaining notes are on the crystal's structure and ground state.", "The gap in r²SCAN is typically 20 to 30% too narrow, by our tests."], "structure": {"cell": {"a": 8.44, "b": 10.74, "c": 8.448, "beta": 111.07}, "sites": [["Ba", "8f", 0.2263, 0.0424, 0.4738], ["Zn", "4e", 0, 0.7416, 0.25], ["Si", "8f", 0.1141, 0.2816, 0.1371], ["O", "4e", 0, 0.3333, 0.25], ["O", "8f", 0.0286, 0.3525, 0.9555], ["O", "8f", 0.1093, 0.1323, 0.1322], ["O", "8f", 0.199, 0.1573, 0.7649]], "relaxed_in": "r²SCAN", "starting_structure": "a measured one from the Crystallography Open Database"}, "values": {"host_band_gap_eV": 5.92, "stable_charges": [1, -1], "transition_levels": [{"charges": "+1/-1", "above_valence_band_eV": 3.97, "below_conduction_band_eV": 1.95}], "formation_energy_with_fermi_level_at_valence_band_top_eV": {"+1": -1.9, "-1": 6.04}, "formation_energy_with_fermi_level_in_mid_gap_eV": 1.06, "growth_for_these_energies": {"favours_the_defect": "most", "chemical_potentials_from_elements_at_0_K_eV": {"H": -0.71}, "in_equilibrium_with": ["H₂ gas at 1000 K and 1 bar"]}}, "ground_state": {"method": "r²SCAN", "program": "our DFT code", "energy_above_hull_meV_per_atom": 0, "magnetic_order": "none"}, "notes_on_the_results": {"notes": ["Aligned by the mean electrostatic potential, HSE06's valence-band top lies 0.87 eV below r²SCAN's, and its conduction-band bottom 0.30 eV above r²SCAN's, whose gap is 4.74 eV with the supercell's settings. Unless it is said below, a deep level stays put while those edges move, so its depth changes by that edge's shift.", "The formation energies and levels are from single points in our DFT code with r²SCAN, at the same k-point, on the structures that VASP relaxed: the perfect cell's and the defect's at charges of +1, 0 and −1. The elements' energies are our DFT code's too, as the chemical potentials are. The structures, the spins and the orbitals that decide which states count are VASP's. So are r²SCAN's own gap and band edges above.", "The level (+1/−1) takes more than one electron at once (negative U), and there the charge 0 lies 1.17 eV higher.", "At a charge of +1, it has 1 O at 1.11 Å. At a charge of −1, it has 1 Zn at 1.64 Å, and one O atom has moved 1.3 Å away from it.", "With the Fermi level at the valence-band top, the formation energy is 3.24 eV at a charge of 0. By these runs that charge is never stable.", "H₂ is taken as no richer than at 1000 K and 1 bar, and all else is at 0 K. Steam and hydrogen's other gaseous compounds are counted only as solids at 0 K, so in a crystal that hydrogen reduces easily the true formation energy is higher. With the Fermi level less than 1.90 eV above the valence-band top its energy is below zero, so it would form until it had pushed the Fermi level back."]}, "run_times": {"this_property": ["Our DFT code, r²SCAN single point (24 atoms, 30 k-points): 13 s on 4 vCPUs (AMD EPYC).", "Our DFT code, HSE06 single point with band energies (24 atoms, 18 k-points, bands at 1 k-point): 77 s on 16 vCPUs (AMD EPYC).", "Our DFT code, r²SCAN single point with band energies (24 atoms, 63 k-points, bands at 4 k-points): 9 s on 16 vCPUs (AMD EPYC).", "Our DFT code, r²SCAN DFPT Γ-point phonons, permittivity and Born charges with their ground state (24 atoms, 30 k-points, further k-points of its own for the field's response): 55 s on 16 vCPUs (Intel Xeon).", "pydefect, finite-size charge corrections, 11 runs: 2 to 3 s each on 4 vCPUs (AMD EPYC), summing to 32 s.", "Our DFT code, r²SCAN single point, 4 runs (1 k-point): from 21 s (72 atoms) to 1.8 min (73 atoms, spin-polarised) on 4 vCPUs (Intel Xeon), summing to 3.4 min.", "Its runs, timed or not, include those on the perfect crystal, and any on an element, but not those behind its hull of competing phases."]}}